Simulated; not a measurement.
{"formula": "Mg14ZnCrO16", "space_group": "Pmmm", "property": "electric field gradients and quadrupole couplings", "method": {"name": "r²SCAN+U (U = 1 eV on Cr)", "program": "dft", "known_error": "In our tests on 74 crystals, none a known magnet or with a U, 83 quadrupole couplings lay typically 10% from the measured ones, but small ones can be far off, and in four salts with nearly degenerate d orbitals Fe's Mössbauer splittings were mostly 1.6 to 3 times too large."}, "notes": ["The gradients are for atoms at rest. Vzz is the tensor's principal value of largest size. A coupling is the size of eQVzz/h, for the isotope's tabulated quadrupole moment Q (Stone, IAEA, INDC(NDS)-0833, 2021). A site's number counts its element's sites in the structure's order.", "The gradients are those of the magnetic state, whose order, uneven filling of the orbitals or slight distortion can give a site a gradient or an asymmetry that the structure's symmetry forbids. Where it makes a site's atoms differ, the largest is given. An NQR line leaves out the hyperfine field of that order, which would split it.", "The remaining notes are on the crystal's structure and ground state.", "In our tests on oxides, the gap in r²SCAN with a U missed measured ones by 0.5 eV on average, and was about as often too wide as too narrow.", "r²SCAN+U can choose the wrong magnetic order, or give one to a crystal that really has none."], "caution": "Some of these results are doubtful; see the notes after them.", "values": {"sites": {"Mg1": {"Vzz_1e21_V_per_m2": -1.16, "asymmetry": 0.68, "isotope": "25Mg", "quadrupole_coupling_size_MHz": 5.59, "highest_NQR_line_MHz": 1.56}, "Mg2": {"Vzz_1e21_V_per_m2": 0.37, "asymmetry": 0.18, "isotope": "25Mg", "quadrupole_coupling_size_MHz": 1.76, "highest_NQR_line_MHz": 0.525}, "Mg3": {"Vzz_1e21_V_per_m2": 0.38, "asymmetry": 0.49, "isotope": "25Mg", "quadrupole_coupling_size_MHz": 1.83, "highest_NQR_line_MHz": 0.525}, "Mg4": {"Vzz_1e21_V_per_m2": -0.184, "asymmetry": 0.57, "isotope": "25Mg", "quadrupole_coupling_size_MHz": 0.885, "highest_NQR_line_MHz": 0.251}, "Mg5": {"Vzz_1e21_V_per_m2": 0.29, "asymmetry": 0.13, "isotope": "25Mg", "quadrupole_coupling_size_MHz": 1.39, "highest_NQR_line_MHz": 0.416}, "Mg6": {"Vzz_1e21_V_per_m2": 0.4, "asymmetry": 0.7, "isotope": "25Mg", "quadrupole_coupling_size_MHz": 1.92, "highest_NQR_line_MHz": 0.533}, "Mg7": {"Vzz_1e21_V_per_m2": 0.37, "asymmetry": 0.43, "isotope": "25Mg", "quadrupole_coupling_size_MHz": 1.79, "highest_NQR_line_MHz": 0.519}, "Zn": {"Vzz_1e21_V_per_m2": -4.13, "asymmetry": 0.6, "Vzz_axis": "along c (towards a neighbouring O)", "isotope": "67Zn", "quadrupole_coupling_size_MHz": 12.2, "highest_NQR_line_MHz": 3.44}, "Cr": {"Vzz_1e21_V_per_m2": -8.73, "asymmetry": 0.86, "isotope": "53Cr", "quadrupole_coupling_size_MHz": 31.7, "highest_NQR_line_MHz": 17.7}, "O1": {"Vzz_1e21_V_per_m2": 0.53, "asymmetry": 0.11, "isotope": "17O", "quadrupole_coupling_size_MHz": 0.326, "highest_NQR_line_MHz": 0.097}, "O2": {"Vzz_1e21_V_per_m2": -0.067, "asymmetry": 0.47, "isotope": "17O", "quadrupole_coupling_size_MHz": 0.041, "highest_NQR_line_MHz": 0.012}, "O3": {"Vzz_1e21_V_per_m2": 2.8, "asymmetry": 0.26, "isotope": "17O", "quadrupole_coupling_size_MHz": 1.73, "highest_NQR_line_MHz": 0.513}, "O4": {"Vzz_1e21_V_per_m2": 2.89, "asymmetry": 0.2, "isotope": "17O", "quadrupole_coupling_size_MHz": 1.79, "highest_NQR_line_MHz": 0.532}, "O5": {"Vzz_1e21_V_per_m2": 0.79, "asymmetry": 0.08, "isotope": "17O", "quadrupole_coupling_size_MHz": 0.486, "highest_NQR_line_MHz": 0.146}, "O6": {"Vzz_1e21_V_per_m2": 1.8, "asymmetry": 0.15, "isotope": "17O", "quadrupole_coupling_size_MHz": 1.12, "highest_NQR_line_MHz": 0.334}, "O7": {"Vzz_1e21_V_per_m2": -0.086, "asymmetry": 0.88, "isotope": "17O", "quadrupole_coupling_size_MHz": 0.053, "highest_NQR_line_MHz": 0.014}, "O8": {"Vzz_1e21_V_per_m2": 2.29, "asymmetry": 0.02, "isotope": "17O", "quadrupole_coupling_size_MHz": 1.42, "highest_NQR_line_MHz": 0.425}, "O9": {"Vzz_1e21_V_per_m2": 0.21, "asymmetry": 0.48, "isotope": "17O", "quadrupole_coupling_size_MHz": 0.13, "highest_NQR_line_MHz": 0.037}}}, "structure": {"cell": {"a": 4.216, "b": 8.398, "c": 8.52}, "sites": [["Mg", "1a", 0, 0, 0], ["Mg", "1c", 0, 0, 0.5], ["Mg", "2o", 0.5, 0.2499, 0], ["Mg", "2p", 0.5, 0.25, 0.5], ["Mg", "2s", 0.5, 0, 0.2497], ["Mg", "2t", 0.5, 0.5, 0.2459], ["Mg", "4u", 0, 0.2507, 0.2472], ["Zn", "1e", 0, 0.5, 0], ["Cr", "1g", 0, 0.5, 0.5], ["O", "1b", 0.5, 0, 0], ["O", "1d", 0.5, 0, 0.5], ["O", "1f", 0.5, 0.5, 0], ["O", "1h", 0.5, 0.5, 0.5], ["O", "2m", 0, 0.2424, 0], ["O", "2n", 0, 0.2516, 0.5], ["O", "2q", 0, 0, 0.2523], ["O", "2r", 0, 0.5, 0.2383], ["O", "4v", 0.5, 0.2505, 0.2505]], "relaxed_in": "r²SCAN+U (U = 1 eV on Cr)", "starting_structure": "a calculated one from the Materials Project"}, "ground_state": {"method": "r²SCAN+U", "program": "dft", "energy_above_hull_meV_per_atom": 55, "magnetic_order": "ferromagnetic", "kind_of_order_is_decided_in_this_method": false}, "notes_on_the_results": {"notes": ["Where the asymmetry is near 1, Vzz's sign and axis say little.", "The remaining notes are on the crystal's structure and ground state.", "The magnetic order is undecided, since the lowest states are too close to rank with confidence.", "The gap depends on the order: in r²SCAN+U and on the same k-points, another state, with opposed spins and no net moment, has a gap that is 0.15 eV wider.", "The electrons with a U may settle in several states, and this is the lowest that a search found in this cell."]}, "run_times": {"this_property": ["r²SCAN+U single point with electric field gradients (32 atoms, 192 k-points, spin-polarised): 43 s on 16 vCPUs (AMD EPYC)."]}}